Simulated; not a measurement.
{"formula": "MgNH", "space_group": "P6/m", "property": "point defect", "of": {"defect": "Mn on Mg's site", "site_is_one_of": [["Mg", "6j", 0.0709, 0.4269, 0], ["Mg", "6k", 0.1342, 0.7181, 0.5]]}, "method": {"name": "HSE06 supercell at one k-point, with the atoms held where r²SCAN left them after a search in PBEsol, and corrected for its size", "program": "VASP 6.6.1, with our DFT code for the band gap and the permittivities, and pydefect 0.10.1 for the correction", "known_error": "Twelve levels of V to Ni in five semiconductors, none an oxide or halide, lay 0.2 eV too near the valence band on average and up to 0.75."}, "notes": ["Charges from +3 to −1 were calculated, in a supercell of 108 atoms whose images lie 11.0 Å apart. There, at one mean-value k-point, away from Γ, VASP relaxed 33 defect structures with PBEsol, and then, with r²SCAN, the best at each charge that the defect held. A relaxation stops, often at its first step in the second functional, once it is predicted to gain under 4 meV more in the first or 8 meV in the second, and that gain is counted. One that runs out of steps may have up to 50 meV left. The size correction (after Kumagai and Oba) uses a static permittivity of 5.3 to 7.4 by axis.", "VASP then ran HSE06 on four of the defect's structures and on the perfect cell, with the atoms held. Those are the states that were stable in r²SCAN or might become so, with any other spin that lay lowest in PBEsol but that neither of the two could hold, and the hybrid hasn't tested any other charge. The valence-band top is the perfect cell's highest level, moved by r²SCAN's step from its k-point to the true top, and the gap of 3.5 eV is HSE06's by our DFT code.", "Only the nearest neighbours are listed, so longer bonds may be left out.", "The remaining notes are on the crystal's structure and ground state.", "A real form can lie above another if it is made at high pressure or temperature. DFT can also misrank two forms, as r²SCAN puts rutile above anatase, and hcp Co above bcc.", "The gap in r²SCAN is typically 20 to 30% too narrow, by our tests."], "caution": "Some of these results are doubtful; see the notes after them.", "values": {"host_band_gap_eV": 3.51, "stable_charges": [2, 1, 0], "transition_levels": [{"charges": "+2/+1", "above_valence_band_eV": 0.08, "below_conduction_band_eV": 3.43}, {"charges": "+1/0", "above_valence_band_eV": 1.11, "below_conduction_band_eV": 2.4}]}, "structure": {"cell": {"a": 11.551, "c": 3.683}, "sites": [["Mg", "6j", 0.0709, 0.4269, 0], ["Mg", "6k", 0.1342, 0.7181, 0.5], ["N", "6j", 0.1376, 0.632, 0], ["N", "6k", 0.0756, 0.3459, 0.5], ["H", "6j", 0.2377, 0.6649, 0], ["H", "6k", 0.0571, 0.2493, 0.5]], "relaxed_in": "r²SCAN", "starting_structure": "a measured one from the Crystallography Open Database"}, "ground_state": {"method": "r²SCAN", "program": "our DFT code", "energy_above_hull_meV_per_atom": 6, "magnetic_order": "none"}, "notes_on_the_results": {"notes": ["As the Fermi level rises through the gap, the defect's charge goes from +2 to +1, then 0. (+2/+1) lies 0.08 eV above the valence-band top and 3.43 eV below the conduction-band bottom. (+1/0) lies 1.11 eV above the valence-band top and 2.40 eV below the conduction-band bottom. No negative state was found to be stable in the gap.", "Counting from the valence-band top, the study from r²SCAN's energies, in the same gap, has (+2/+1) at 0.51 eV; (+1/0) at 1.48 eV.", "At a charge of +2, with three unpaired electrons and 91% of the atoms' spin on one Mn, it has 4 N at 1.90 Å and 1 H at 2.30 Å, where Mg had 4 N at 2.08 to 2.15 Å and 1 H at 2.44 Å, and one H atom has moved 0.9 Å towards the defect's site. At a charge of +1, with four unpaired electrons and 93% of the atoms' spin on one Mn, it has 4 N at 1.96 to 2.14 Å and 1 H at 2.42 Å, where Mg had 4 N at 2.08 to 2.15 Å and 1 H at 2.44 Å. At a charge of 0, with five unpaired electrons and 97% of the atoms' spin on one Mn, it has 4 N at 2.10 to 2.22 Å and 1 H at 2.49 Å, where Mg had 4 N at 2.08 to 2.15 Å and 1 H at 2.44 Å.", "At a charge of +3 at least one starting structure didn't settle, or rearranged the whole cell, and is left out. It didn't settle on every site, so a lower one may have been missed. Where Mn has a partly filled d or f shell, its levels are less sure, since its structures and spins come from semilocal functionals, and a hybrid too can misplace such a shell. That near the valence-band top, and at so high a charge, (+2/+1) may not lie in the gap at all, given the error of the correction for the cell's size.", "In the study in r²SCAN, the last hole at a charge of +2 is bound hardly more deeply, if at all, than one that traps itself in the perfect crystal, which gains 0.41 eV with its self-interaction avoided. So it may belong or pass to the host, and that charge may not be stable. HSE06 often makes so wide a gap too narrow, by a few tenths of an eV or, in the widest, by over 2 eV, so levels may lie further from one edge or both than is given, and one just inside the true gap may be missed.", "The remaining notes are on the crystal's structure and ground state.", "The crystal lies 6 meV per atom above another structure of this formula, one from our own calculations in space group Pnma."]}, "run_times": {"this_property": ["Our DFT code, r²SCAN single point (36 atoms, 24 k-points): 11 s on 4 vCPUs (Intel Xeon).", "Our DFT code, HSE06 single point with band energies (36 atoms, 24 k-points, bands at 4 k-points): 2.4 min on 16 vCPUs (Intel Xeon).", "Our DFT code, r²SCAN single point with band energies (36 atoms, 72 k-points, bands at 4 k-points): 7 s on 16 vCPUs (AMD EPYC).", "Our DFT code, r²SCAN DFPT Γ-point phonons, permittivity and Born charges with their ground state (36 atoms, 72 k-points, further k-points of its own for the field's response): 1.7 min on 16 vCPUs (AMD EPYC).", "pydefect, finite-size charge corrections, 37 runs: 2 to 3 s each on 4 vCPUs, summing to 87 s.", "Its runs, timed or not, include those on the perfect crystal, and the semilocal search for the defect's structures."]}}